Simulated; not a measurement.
{"formula": "BiInSn2S5", "space_group": "Cmc2_1", "property": "relaxed structure and formation energy", "method": {"name": "r²SCAN+rVV10", "program": "dft", "known_error": "On layered crystals in our tests, it missed measured formation enthalpies by 0.08 eV per atom and volumes by 1.9% on average. Its competing phases and elements may have used any of our builds. Put on one zero, their energies agreed within 0.13 meV per atom in nine of ten, but about one magnetic run in fifty ended in another state."}, "notes": ["A learned potential took the relaxation's first steps, and DFT finished it. No distortion of lower symmetry was looked for, except any that an order of spins or orbitals brings, so the crystal may be unstable against one.", "The values with spin–orbit coupling rest on a further run, with no atom moved. All the others leave it out. In our tests on four compounds of Pb, formation energies lay 0.12 eV per atom below measured enthalpies on average without the coupling, and 0.03 below with it.", "The hull is built from a list of measured and predicted phases of these elements, in the same method. Most of those were relaxed by a learned potential and then loosely by DFT, which in a few left the potential's cell as it was.", "Without spin–orbit coupling, which lowers free atoms of Tl, Pb, Bi and Po, the cohesive energy is too high.", "A label such as Sn1 counts that element's sites, in the structure's order.", "Our list of phases has no other structure of this formula, so none was compared.", "Without spin–orbit coupling, the gap in r²SCAN+rVV10 of a compound of Pb, Bi or Po can be far wider than the real one, as it is in PbTe and Bi₂Te₃.", "With spin–orbit coupling a gap in r²SCAN+rVV10 is usually too narrow, so it needn't be nearer the real one than the gap without."], "values": {"formation_energy_eV_per_atom": -0.516, "energy_above_hull_meV_per_atom": 62, "cohesive_energy_eV_per_atom": 3.57, "band_gap_eV": 1.41, "gap_is_direct": false, "least_direct_gap_eV": 1.47, "density_g_per_cm3": 5.34, "volume_Å3_per_atom": 24.91, "magnetic_order": "none", "formation_energy_with_spin_orbit_eV_per_atom": -0.474, "band_gap_with_spin_orbit_eV": 1.0, "least_direct_gap_with_spin_orbit_eV": 1.04, "dimensions_of_bonding": 2, "is_polar": true, "nearest_neighbours_Å": {"In–S": 2.42, "Sn–S": 2.69, "Bi–S": 2.72}, "neighbours": {"Bi": "6 S at 2.72 to 2.95 Å [BiS₆ octahedron, angles 86 to 100°]", "In": "4 S (1 at 2.42, 2 at 2.48 and 1 at 2.55 Å) [InS₄ tetrahedron, angles 102 to 120°]", "Sn1": "4 S (2 at 2.72 and 2 at 2.98 Å) [SnS₄, all to one side, with angles of 73, 83, 93 and 132°; 3 more S at 3.38 to 3.42 Å]", "Sn2": "3 S (2 at 2.69 and 1 at 2.74 Å) [SnS₃ trigonal pyramid]", "S1": "2 In at 2.48 Å (106° apart) and 1 Bi at 2.95 Å", "S2": "3 Sn (1 at 2.74 and 2 at 2.98 Å) and 2 Bi at 2.83 Å", "S3": "1 In at 2.55 Å and 2 Bi at 2.79 Å", "S4": "2 Sn at 2.69 Å and 1 Bi at 2.72 Å", "S5": "1 In at 2.42 Å and 2 Sn at 2.72 Å"}, "shortest_distances_of_other_pairs_Å": {"Bi–In": 3.67, "In–Sn": 3.94, "Bi–Bi": 3.94, "In–In": 3.94, "Sn–Sn": 3.94, "Bi–Sn": 3.96}, "lowest_mixture_of_other_formulas": [{"formula": "BiInS3", "space_group": "Pnma", "share_of_atoms": 0.556, "formation_energy_eV_per_atom": -0.623, "structure_is_by_analogy": true}, {"formula": "SnS", "space_group": "Pnma", "share_of_atoms": 0.444, "formation_energy_eV_per_atom": -0.522, "structure_is_from": "the Materials Project"}], "energy_above_that_mixture_meV_per_atom": 62}, "structure": {"cell": {"a": 3.944, "b": 17.639, "c": 12.888}, "sites": [["Bi", "4a", 0, 0.2023, 0], ["In", "4a", 0, 0.4598, 0.4087], ["Sn", "4a", 0, 0.1331, 0.292], ["Sn", "4a", 0, 0.1327, 0.646], ["S", "4a", 0, 0.0361, 0.0248], ["S", "4a", 0, 0.2875, 0.6574], ["S", "4a", 0, 0.3219, 0.3503], ["S", "4a", 0, 0.3567, 0.0042], ["S", "4a", 0, 0.4682, 0.749]], "relaxed_in": "r²SCAN+rVV10", "before_relaxation": {"source": "a calculated one from the Alexandria database", "space_group": "Cmc2_1", "cell": {"a": 3.975, "b": 18.254, "c": 13.158}, "sites": [["Bi", "4a", 0, 0.1953, 0], ["In", "4a", 0, 0.4609, 0.4058], ["Sn", "4a", 0, 0.1359, 0.2975], ["Sn", "4a", 0, 0.1435, 0.6408], ["S", "4a", 0, 0.0341, 0.0211], ["S", "4a", 0, 0.2913, 0.6558], ["S", "4a", 0, 0.3258, 0.3513], ["S", "4a", 0, 0.3465, 0.0004], ["S", "4a", 0, 0.4622, 0.7543]]}}, "notes_on_the_results": {"notes": ["Through its 6 S, Bi shares edges with 2 Bi, 2 In and 3 Sn, and corners with 2 Sn. Through its 4 S, In shares edges with 2 Bi, and corners with 2 In (In–S–In 106°) and 2 Sn. Through its 4 S, Sn1 shares edges with 1 Bi and 2 Sn, and corners with 2 Bi, 2 In and 2 Sn (Sn–S–Sn 120°). Through its 3 S, Sn2 shares edges with 2 Bi, and corners with 4 Sn (Sn–S–Sn 94 to 120°).", "The strongest bonds, judged by their lengths, form layers, and the shortest contact between those is Sn–S at 3.36 Å.", "The formation energy is relative to rhombohedral Bi, fcc In, grey Sn and orthorhombic S₈.", "No moments survive from a start with parallel spins.", "The band gap is indirect, from a point near k = (0, 0.72, 0.29) to a point near k = (0, 0, 0.17). At their nearest, the two edges' k-points lie 0.26 Å⁻¹ apart. The least direct gap lies at the zone-boundary point k = (0, 1, 0). Here k is in the reciprocal axes of the conventional cell."]}, "run_times": {"relaxation_and_ground_state": ["The learned potential PET-MAD, first guess at the structure, which DFT may not use (18 atoms): 10 s on 4 vCPUs (Intel Xeon).", "r²SCAN+rVV10 single point, 2 runs (18 atoms, 20 k-points): 17 s and 35 s (spin-polarised) on 4 vCPUs (AMD EPYC).", "r²SCAN+rVV10 relaxation, 2 runs (18 atoms): 21 s (120 k-points, 5 steps) and 30 s (20 k-points, 11 steps) on 16 vCPUs (AMD EPYC).", "r²SCAN+rVV10 single point with band energies, 3 runs (18 atoms, 24 k-points): from 13 s (bands at 29 k-points) to 20 s (bands at 34 k-points) on 16 vCPUs (AMD EPYC), summing to 47 s.", "r²SCAN+rVV10+SOC single point with band energies, 2 runs (18 atoms, 20 k-points): 25 s (bands at 13 k-points) and 34 s (with a search for the band edges over many further k-points) on 16 vCPUs (AMD EPYC).", "Together these used 46 vCPU-minutes."]}}